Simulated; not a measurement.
{"material": "amorphous SiO₂/largely crystalline HfO₂ with an oxide layer of 50% B and 50% Ce", "family": "dipole layers between amorphous silica and largely crystalline hafnia", "design": {"dopant": "B", "codopant": "Ce", "share": 50}, "added_cations_1e14_per_cm2": {"B": 3.63, "Ce": 3.63}, "method": "Learned potentials made this structure. NEP89 quenched the two films, and PET-MAD relaxed them, and then, with every mass set to 25 u, melted the middle of the stack at 5000 K, held it at 3200 K for 4.5 ps, cooled it to 1400 K in 9 ps and then to 100 K, and relaxed it. r²SCAN at 500 eV (PAW, Γ point, dipole correction) then relaxed it for up to 12 steps, towards 0.12 eV/Å. Atoms tagged 0 stayed where the potentials put them, and those tagged 2 moved as one body. The undoped stacks' and crystalline oxides' values were calculated beforehand in the DFT code, with the same PAW files. A threshold shift is the vacuum step of a blank, which is the same stack with a layer of HfO₂, less this stack's.", "check_against_measurements": "This method missed its check: for six elements, differences between mean shifts were 0.32 V off, where 0.25 was allowed and predicting no change gives 0.44. That supports a large change's direction, and not its size. The other quantities are unchecked. No measured shift was compared for B. No measured shift was compared for Ce.", "limits": "There is no silicon channel, gate metal or fixed charge, and the layer was put at the interface by hand. The potentials have no explicit long-range electrostatics. PET-MAD's energies favour large dipoles more than r²SCAN's do, so it probably exaggerates differences between layers. The slab's free faces can set its gap. The melt's height is fixed by an assumed volume for each oxide, which the added thickness mostly repeats.", "note": "This is one small glass. Its step scatters from glass to glass by 0.6 to 1.2 V, depending on the layer, so only the mean of many is a prediction. A state's shares are as the DFT code divides it among the atoms, and another division would give other shares.", "zero_of_the_shifts": "The blank only adds HfO₂ to HfO₂, which should shift nothing, yet its vacuum step lies 0.26 ± 0.05 V from that of the stack with no layer, for an unknown cause. So the zero of these shifts is unsure by about that much, and those from the blank were mostly more negative than the measured ones.", "threshold_shift_of_all_cells_V": {"mean": -0.518, "standard_error": 0.064, "cells": 124, "mean_from_the_stack_with_no_layer": -0.257}, "r2SCAN": {"vacuum_step_hafnia_less_silica_eV": -1.194, "slab_gap_eV": 1.181, "highest_filled_state_shares": {"Si": 0.0, "O": 0.95, "Hf": 0.05, "Ce": 0.0, "B": 0.0}, "lowest_empty_state_shares": {"Si": 0.0, "O": 0.04, "Hf": 0.0, "Ce": 0.96, "B": 0.0}, "threshold_shift_V": -0.898, "largest_force_left_eV_per_angstrom": 0.102, "dopants": {"B": {"effective_coordination_number": 3.4, "oxygen_bond_angstrom": 1.418, "share_of_its_oxygens_on_Si": 0.08, "share_of_its_oxygens_on_Hf": 0.83}, "Ce": {"effective_coordination_number": 4.07, "oxygen_bond_angstrom": 2.186, "share_of_its_oxygens_on_Si": 0.27, "share_of_its_oxygens_on_Hf": 0.67}}, "Si_O_Si_bridges": 43, "oxygens_on_one_Si": 10, "O_O_bonds": 0}, "structure_from_the_learned_potentials": {"cell_angstrom": [10.5, 10.5, 29.0], "elements": "Si O Si Si Si O O O O Si O O Si O O O O O Si O O Si O O Si Si O Si O Si O O O O Si O O Si O Si O O O Si Si O Si Si Si O Si O O O Si O O O O O O O O Si O O O O O Si O O O Hf Hf Hf Hf Hf Hf O Hf O Hf O O O O O Hf Hf O O O O Hf O O O Hf O O O O O Hf O O O O Hf Hf Hf Hf O O O O O O O O Hf O Hf O O O Hf O O O O Hf O O O O Hf O Hf O O Hf O O O O O Ce B Ce O O O O O Ce B O B O O Ce B O O", "tags": "1111011000111011111000110010011000100100011110010011110001100100001101111212212111112121222112222111121212112122121122111121122111221122222212221111111111111111111111", "positions_angstrom": [[5.804, 8.836, 10.978], [6.914, 9.223, 12.088], [4.741, 6.8, 12.891], [2.076, 7.098, 9.507], [8.864, 7.868, 6.35], [5.562, 7.587, 14.055], [8.111, 10.122, 14.234], [5.533, 2.681, 6.688], [7.373, 4.471, 6.048], [2.384, 2.802, 8.903], [0.43, 7.113, 12.736], [9.52, 4.313, 10.305], [5.538, 4.195, 11.524], [10.433, 10.126, 8.578], [4.764, 9.969, 10.446], [8.657, 1.428, 9.714], [6.744, 8.301, 9.782], [3.362, 1.723, 9.706], [8.055, 7.447, 9.41], [9.747, 3.645, 5.399], [7.304, 3.575, 8.492], [9.928, 2.061, 5.779], [5.603, 5.456, 12.556], [9.4, 7.63, 10.339], [4.35, 5.27, 8.808], [6.373, 3.944, 7.198], [1.508, 8.146, 10.701], [0.784, 9.171, 7.566], [3.167, 4.187, 8.688], [9.823, 2.443, 15.177], [1.325, 5.704, 9.915], [6.188, 0.344, 5.669], [8.029, 0.079, 7.514], [1.421, 7.861, 8.252], [0.647, 4.352, 10.597], [2.064, 2.247, 7.44], [4.922, 0.519, 8.021], [1.742, 7.202, 13.769], [10.311, 8.581, 6.429], [8.949, 4.845, 6.18], [3.718, 6.763, 8.887], [9.678, 9.397, 12.117], [7.038, 3.373, 11.48], [8.52, 4.591, 9.053], [4.716, 0.834, 9.579], [1.906, 10.106, 6.883], [2.13, 1.106, 6.306], [7.457, 1.89, 10.741], [5.07, 1.144, 6.521], [5.334, 5.141, 7.539], [0.02, 8.093, 11.474], [4.815, 7.724, 11.573], [6.044, 1.598, 10.062], [7.68, 5.888, 9.504], [7.746, 10.481, 5.908], [3.649, 1.097, 5.723], [9.071, 6.394, 5.675], [5.186, 4.827, 10.104], [1.965, 8.784, 13.979], [9.815, 1.931, 7.408], [0.899, 1.515, 5.308], [0.666, 3.385, 15.167], [9.45, 4.824, 7.737], [9.256, 0.728, 8.347], [8.181, 7.773, 7.835], [7.981, 8.925, 5.469], [1.45, 6.449, 15.202], [7.85, 1.044, 12.085], [8.751, 1.072, 5.191], [8.222, 10.006, 12.632], [4.988, 1.679, 14.423], [1.066, 3.028, 9.739], [6.097, 5.254, 17.9], [7.043, 9.211, 23.38], [6.604, 4.493, 19.71], [8.793, 6.626, 22.281], [5.291, 1.375, 22.278], [3.432, 5.243, 19.652], [5.291, 6.624, 22.282], [4.873, 0.187, 16.443], [1.5, 10.371, 15.036], [0.541, 6.006, 17.754], [8.953, 2.377, 18.366], [1.781, 3.839, 20.016], [1.79, 0.006, 23.749], [1.83, 1.103, 20.203], [0.046, 5.218, 21.801], [1.712, 6.392, 20.166], [0.042, 9.213, 23.38], [1.791, 6.625, 22.285], [0.038, 10.467, 21.796], [9.67, 8.708, 18.879], [1.821, 9.174, 19.44], [3.54, 10.462, 21.794], [0.042, 3.961, 23.382], [7.043, 2.488, 21.99], [1.789, 2.811, 23.806], [5.308, 6.372, 20.08], [4.895, 4.522, 16.362], [9.005, 2.771, 13.821], [6.939, 2.694, 18.697], [8.793, 8.062, 23.807], [0.277, 1.084, 18.148], [5.291, 0.003, 23.751], [5.842, 1.102, 18.214], [0.043, 7.744, 21.99], [7.693, 0.456, 17.64], [6.279, 4.309, 14.996], [8.79, 0.004, 23.755], [3.588, 10.15, 19.8], [8.793, 1.376, 22.28], [3.542, 9.211, 23.379], [0.054, 10.366, 19.725], [1.792, 8.065, 23.809], [5.155, 0.993, 20.104], [3.014, 1.295, 15.861], [7.044, 10.461, 21.795], [3.541, 7.737, 21.993], [4.949, 9.178, 18.747], [8.812, 4.074, 19.542], [3.481, 6.76, 18.206], [1.517, 4.749, 16.314], [0.041, 2.495, 21.987], [1.879, 2.423, 18.617], [3.213, 4.309, 15.179], [7.043, 7.738, 21.991], [8.789, 5.253, 23.752], [5.584, 7.353, 18.11], [9.05, 1.19, 20.092], [0.105, 8.953, 16.163], [5.292, 2.811, 23.804], [3.538, 5.21, 21.799], [0.122, 5.08, 19.609], [6.605, 8.133, 16.199], [7.039, 5.212, 21.796], [3.541, 2.488, 21.991], [5.29, 5.252, 23.754], [3.54, 3.96, 23.382], [8.793, 2.812, 23.808], [1.789, 1.377, 22.276], [4.821, 3.778, 19.887], [5.292, 8.062, 23.805], [7.042, 3.959, 23.38], [1.792, 5.254, 23.761], [1.848, 1.14, 13.467], [2.643, 9.619, 16.669], [4.48, 3.172, 12.154], [10.272, 0.887, 15.326], [1.572, 7.881, 17.722], [8.731, 7.698, 19.223], [2.616, 2.986, 13.377], [2.978, 4.101, 17.726], [0.315, 3.569, 17.94], [3.398, 0.914, 18.172], [9.11, 6.663, 20.058], [7.528, 7.749, 18.634], [8.583, 9.524, 16.304], [5.714, 7.471, 15.398], [8.72, 2.714, 16.34], [3.45, 0.259, 16.844], [3.152, 6.543, 13.18], [5.141, 2.46, 16.7], [6.937, 2.607, 14.074], [4.599, 1.478, 15.732], [4.882, 6.64, 16.12], [1.201, 4.119, 12.083]]}, "structure_after_r2SCAN": {"cell_angstrom": [10.5, 10.5, 29.0], "elements": "Si O Si Si Si O O O O Si O O Si O O O O O Si O O Si O O Si Si O Si O Si O O O O Si O O Si O Si O O O Si Si O Si Si Si O Si O O O Si O O O O O O O O Si O O O O O Si O O O Hf Hf Hf Hf Hf Hf O Hf O Hf O O O O O Hf Hf O O O O Hf O O O Hf O O O O O Hf O O O O Hf Hf Hf Hf O O O O O O O O Hf O Hf O O O Hf O O O O Hf O O O O Hf O Hf O O Hf O O O O O Ce B Ce O O O O O Ce B O B O O Ce B O O", "tags": "1111011000111011111000110010011000100100011110010011110001100100001101111212212111112121222112222111121212112122121122111121122111221122222212221111111111111111111111", "positions_angstrom": [[5.799, 8.818, 10.951], [6.906, 9.112, 12.103], [4.684, 6.756, 12.753], [2.082, 7.091, 9.496], [8.864, 7.868, 6.35], [5.401, 7.638, 13.915], [8.121, 10.121, 14.211], [5.533, 2.681, 6.688], [7.373, 4.471, 6.048], [2.384, 2.802, 8.903], [0.365, 7.024, 12.652], [9.512, 4.316, 10.3], [5.571, 4.174, 11.495], [10.433, 10.126, 8.578], [4.788, 9.996, 10.474], [8.66, 1.425, 9.716], [6.753, 8.337, 9.749], [3.347, 1.71, 9.706], [8.044, 7.446, 9.395], [9.747, 3.645, 5.399], [7.304, 3.575, 8.492], [9.928, 2.061, 5.779], [5.596, 5.432, 12.529], [9.4, 7.631, 10.291], [4.35, 5.27, 8.808], [6.373, 3.944, 7.198], [1.508, 8.139, 10.697], [0.784, 9.171, 7.566], [3.167, 4.187, 8.688], [9.986, 2.274, 14.99], [1.32, 5.703, 9.9], [6.188, 0.344, 5.669], [8.029, 0.079, 7.514], [1.421, 7.861, 8.252], [0.638, 4.355, 10.579], [2.064, 2.247, 7.44], [4.922, 0.519, 8.021], [1.725, 7.067, 13.611], [10.311, 8.581, 6.429], [8.949, 4.845, 6.18], [3.718, 6.763, 8.887], [9.663, 9.355, 12.107], [7.051, 3.336, 11.494], [8.515, 4.595, 9.048], [4.714, 0.84, 9.576], [1.906, 10.106, 6.883], [2.13, 1.106, 6.306], [7.444, 1.871, 10.727], [5.07, 1.144, 6.521], [5.334, 5.141, 7.539], [0.005, 8.068, 11.427], [4.79, 7.67, 11.433], [6.037, 1.632, 10.021], [7.67, 5.888, 9.507], [7.746, 10.481, 5.908], [3.649, 1.097, 5.723], [9.071, 6.394, 5.675], [5.224, 4.828, 10.082], [2.005, 8.638, 13.828], [9.815, 1.931, 7.408], [0.899, 1.515, 5.308], [0.808, 3.232, 15.023], [9.45, 4.824, 7.737], [9.256, 0.728, 8.347], [8.181, 7.773, 7.835], [7.981, 8.925, 5.469], [1.477, 6.3, 15.035], [7.782, 0.956, 12.036], [8.751, 1.072, 5.191], [8.196, 9.946, 12.608], [5.11, 1.537, 14.178], [1.064, 3.026, 9.738], [6.25, 5.156, 17.691], [7.211, 9.142, 23.175], [6.786, 4.416, 19.514], [8.961, 6.558, 22.076], [5.458, 1.307, 22.073], [3.604, 5.127, 19.465], [5.458, 6.556, 22.077], [5.022, 0.079, 16.226], [1.641, 10.25, 14.858], [0.694, 5.906, 17.587], [9.109, 2.279, 18.187], [1.945, 3.747, 19.817], [1.957, -0.063, 23.544], [2.0, 1.021, 19.997], [0.214, 5.15, 21.597], [1.874, 6.312, 19.951], [0.21, 9.145, 23.176], [1.958, 6.557, 22.08], [0.206, 10.399, 21.592], [9.858, 8.625, 18.702], [1.997, 9.098, 19.24], [3.707, 10.394, 21.589], [0.21, 3.893, 23.178], [7.21, 2.42, 21.786], [1.957, 2.743, 23.601], [5.509, 6.292, 19.86], [5.038, 4.412, 16.151], [9.173, 2.562, 13.629], [7.097, 2.613, 18.458], [8.96, 7.994, 23.603], [0.449, 0.982, 17.945], [5.458, -0.065, 23.546], [5.986, 1.022, 18.003], [0.21, 7.675, 21.785], [7.835, 0.332, 17.459], [6.422, 4.191, 14.795], [8.957, -0.064, 23.55], [3.773, 10.06, 19.612], [8.96, 1.307, 22.075], [3.71, 9.143, 23.174], [0.241, 10.287, 19.534], [1.959, 7.997, 23.604], [5.312, 0.917, 19.886], [3.165, 1.198, 15.664], [7.211, 10.393, 21.59], [3.708, 7.669, 21.788], [5.112, 9.063, 18.554], [8.972, 3.964, 19.364], [3.643, 6.652, 18.023], [1.646, 4.623, 16.148], [0.209, 2.427, 21.783], [2.046, 2.321, 18.42], [3.33, 4.21, 15.013], [7.21, 7.67, 21.786], [8.956, 5.185, 23.547], [5.742, 7.245, 17.896], [9.221, 1.103, 19.88], [0.221, 8.806, 16.033], [5.459, 2.743, 23.6], [3.705, 5.142, 21.594], [0.281, 4.979, 19.425], [6.647, 8.067, 15.978], [7.207, 5.144, 21.592], [3.708, 2.42, 21.786], [5.457, 5.184, 23.55], [3.708, 3.891, 23.177], [8.961, 2.744, 23.603], [1.956, 1.309, 22.072], [5.012, 3.694, 19.715], [5.46, 7.994, 23.6], [7.209, 3.891, 23.175], [1.959, 5.186, 23.556], [1.951, 1.002, 13.304], [2.801, 9.51, 16.481], [4.436, 3.168, 11.996], [10.422, 0.728, 15.194], [1.752, 7.764, 17.577], [8.915, 7.609, 18.974], [2.666, 2.89, 13.195], [3.156, 3.991, 17.55], [0.467, 3.466, 17.759], [3.577, 0.811, 17.966], [9.23, 6.576, 19.827], [7.764, 7.678, 18.274], [8.706, 9.318, 16.232], [5.709, 7.43, 15.213], [8.854, 2.566, 16.129], [3.612, 0.152, 16.641], [3.102, 6.416, 12.962], [5.327, 2.349, 16.425], [7.124, 2.378, 14.137], [4.718, 1.35, 15.491], [4.978, 6.512, 15.935], [1.194, 4.119, 12.065]]}, "run_times": ["melt and quench of 2 cells with the learned potential PET-MAD, 64 runs (166 atoms): 3,548 to 6,232 s each on 4 vCPUs (AMD EPYC, Intel Xeon).", "r²SCAN relaxation, 127 runs (166 atoms): 503 to 9,206 s each on 16 vCPUs (AMD EPYC, Intel Xeon).", "HSE06 single point, 4 runs (166 atoms): 653 to 1,732 s each on 16 vCPUs (AMD EPYC, Intel Xeon)."]}